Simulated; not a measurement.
{"formula": "CdGa4P4S", "space_group": "R3m", "property": "point defect", "of": {"defect": "C on P's site", "site": ["P", "3a", 0, 0, 0.2459]}, "method": {"name": "HSE06 supercell at one k-point, with the atoms held where r²SCAN left them after a search in PBEsol, and corrected for its size", "program": "VASP 6.6.1, with our DFT code for the band gap and the permittivities, and pydefect 0.10.1 for the correction", "known_error": "Only two deep acceptors' levels were checked, which were 0.06 and 0.13 eV deeper than measured."}, "notes": ["Only the nearest neighbours are listed, so longer bonds may be left out.", "A shallow level's depth isn't the hybrid's own, since the model takes its mass and permittivity from the study in r²SCAN.", "The remaining notes are on the crystal's structure and ground state.", "The gap in r²SCAN is typically 20 to 30% too narrow, by our tests."], "caution": "Some of these results are doubtful; see the notes after them.", "structure": {"cell": {"a": 3.885, "c": 48.454}, "sites": [["Cd", "3a", 0, 0, 0], ["Ga", "3a", 0, 0, 0.1969], ["Ga", "3a", 0, 0, 0.4007], ["Ga", "3a", 0, 0, 0.5947], ["Ga", "3a", 0, 0, 0.7988], ["P", "3a", 0, 0, 0.0516], ["P", "3a", 0, 0, 0.2459], ["P", "3a", 0, 0, 0.4497], ["P", "3a", 0, 0, 0.8478], ["S", "3a", 0, 0, 0.6421]], "relaxed_in": "r²SCAN", "starting_structure": "a calculated one, made by putting other elements into a structure from the Materials Project or the Crystallography Open Database and relaxing it with the learned potential PET-OMat"}, "values": {"host_band_gap_eV": 2.36, "stable_charges": [0, -1], "transition_levels": [{"charges": "0/-1", "above_valence_band_eV": 0.06, "below_conduction_band_eV": 2.3, "kind": "shallow acceptor"}]}, "ground_state": {"method": "r²SCAN", "program": "our DFT code", "energy_above_hull_meV_per_atom": 21, "magnetic_order": "none"}, "notes_on_the_results": {"notes": ["Charges from +1 to −1 were calculated, in a supercell of 70 atoms whose images lie 10.3 Å apart. There, at one mean-value k-point, away from Γ, VASP relaxed twelve defect structures with PBEsol, and then, with r²SCAN, the best at each charge that the defect held. A relaxation stops, often at its first step in the second functional, once it is predicted to gain under 4 meV more in the first or 8 meV in the second, and that gain is counted. One that runs out of steps may have up to 50 meV left. The size correction (after Kumagai and Oba) uses a static permittivity of 11.1 to 11.2 by axis. Of three sites it is on the one that is lowest at a charge of −1, by 0.23 and 0.70 eV in PBEsol. Its other charges were started only there, and on another site its levels may differ. Of the four sites that P has, only three were calculated.", "VASP then ran HSE06 on two of the defect's structures and on the perfect cell, with the atoms held. Those are the states that were stable in r²SCAN or might become so, and the hybrid hasn't tested any other charge. The valence-band top is the perfect cell's highest level, moved by r²SCAN's step from its k-point to the true top, and the gap of 2.4 eV is HSE06's by our DFT code.", "As the Fermi level rises through the gap, the defect's charge goes from 0 to −1. (0/−1) is shallow: no deeper state of its hole was found, and a hydrogen-like model with a calculated band mass of 0.54 free-electron masses binds it by roughly 0.059 eV. No positive state was found to be stable in the gap.", "Counting from the valence-band top, the study from r²SCAN's energies, in the same gap, has (0/−1) shallow, about 0.059 eV from the valence-band top by a hydrogen-like model.", "At a charge of −1, it has 4 Ga at 2.04 Å, where P had 4 Ga at 2.37 Å.", "In HSE06 some of the charge is in a band at a charge of 0, so that state is left out.", "These further numbers aren't settled. A state at a charge of 0 isn't counted, since some of the charge is in a band. If it is counted, then by HSE06's own states, at 0 and −1, (0/−1) lies 0.05 eV above the valence-band top. The energy of so spread a hole depends on the cell. At its one k-point, the perfect crystal's highest filled level lies 0.19 eV below the valence-band top, and the hole gains up to 0.09 eV by exchange with itself."]}, "run_times": {"this_property": ["Our DFT code, r²SCAN single point (10 atoms, 49 k-points): 6 s on 4 vCPUs (Intel Xeon Platinum 8375C).", "Our DFT code, HSE06 single point with band energies (10 atoms, 49 k-points, bands at 1 k-point): 39 s on 16 vCPUs (AMD EPYC).", "Our DFT code, r²SCAN single point with band energies (10 atoms, 121 k-points, bands at 4 k-points): 23 s on 4 vCPUs (Intel Xeon Platinum 8259CL).", "Our DFT code, r²SCAN DFPT Γ-point phonons, permittivity and Born charges with their ground state (10 atoms, 100 k-points, 675-point k-mesh for the density and further k-points of its own for the field's response): 76 s on 16 vCPUs (Intel Xeon).", "pydefect, finite-size charge corrections, 12 runs: 2 to 3 s each on 4 vCPUs (AMD EPYC), summing to 34 s.", "Its runs, timed or not, include those on the perfect crystal, and the semilocal search for the defect's structures."]}}